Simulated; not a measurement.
{"formula": "Bi3InSe6", "space_group": "R3m", "property": "orbital make-up of the electronic states", "method": {"name": "r²SCAN+rVV10, with Löwdin's projections of the states", "program": "our DFT code", "known_error": "In our tests on 61 crystals, our DFT code and VASP agreed within 0.05 eV on a centre and 1 point on a share nine times in ten, but another choice of orbitals often changes a share by 10 to 60% of itself, and typically moves a centre by 0.1 eV, or by 0.3 for an early metal's d and 0.7 for a metal's p."}, "notes": ["Our DFT code projects the states on free atoms' orbitals, made orthogonal by Löwdin's method, and our own script averages over energy, so counts and shares are approximate.", "A shell's centre is the mean energy of the middle 80% of its filled states, over all its element's atoms, and its marks are the means around their 10% and 90% points. Its count includes its share of the bonds, so a formally empty shell has one too.", "Energies are from the valence-band top, and states are counted down to −17 eV. A shell may have gaps between its marks, so its centre is a mean and needn't be a level. Weight in a distant band can pull a mark far out, and the centre too.", "The shares of the highest filled and the lowest empty state are means over any states that are degenerate with them. Those within 0.3 eV can differ, since a flatter band nearby can outweigh that state.", "The rest of the states lies in shells that aren't named, such as most elements' outer s, or in no orbital, as between the atoms.", "These states are calculated without spin–orbit coupling, which would split Bi 6p, In 5p and Se 4p, and could mix or swap the make-up of the band edges.", "The remaining notes are on the crystal's structure and ground state.", "The ground state's two gaps alone don't show whether spin–orbit coupling has inverted the bands.", "Without spin–orbit coupling, the gap in r²SCAN+rVV10 of a compound of Pb, Bi or Po can be far wider than the real one, as it is in PbTe and Bi₂Te₃.", "With spin–orbit coupling a gap in r²SCAN+rVV10 is usually too narrow, unless the bands are inverted, so it needn't be nearer the real one than the gap without."], "values": {"filled_shells": {"Bi 6s": {"electrons_per_atom": 2.0, "centre_eV": -10.47, "lower_mark_eV": -13.8, "upper_mark_eV": -3.8}, "Bi 6p": {"electrons_per_atom": 2.3, "centre_eV": null, "lower_mark_eV": null, "upper_mark_eV": -2.0}, "In 5s": {"electrons_per_atom": 1.0, "centre_eV": -5.8, "lower_mark_eV": -11.0, "upper_mark_eV": -3.7}, "In 5p": {"electrons_per_atom": 1.6, "centre_eV": null, "lower_mark_eV": null, "upper_mark_eV": -1.7}, "Se 4p": {"electrons_per_atom": 4.5, "centre_eV": -2.46, "lower_mark_eV": -5.2, "upper_mark_eV": -0.8}}, "shares_within_0.3_eV_of_the_valence_band_top_percent": {"Se 4p": 82, "Bi 6s": 11, "Bi 6p": 4, "the rest": 3}, "shares_within_0.3_eV_of_the_conduction_band_bottom_percent": {"Bi 6p": 37, "Se 4p": 28, "In 5s": 17, "In 5p": 3, "Bi 6s": 2, "the rest": 12}, "shares_of_the_highest_filled_state_percent": {"Se 4p": 81, "Bi 6s": 12, "Bi 6p": 2, "the rest": 4}, "shares_of_the_lowest_empty_state_percent": {"Bi 6p": 65, "Se 4p": 8, "In 5s": 4, "Bi 6s": 1, "the rest": 22}}, "structure": {"cell": {"a": 4.095, "c": 58.088}, "sites": [["Bi", "3a", 0, 0, 0], ["Bi", "3a", 0, 0, 0.1029], ["Bi", "3a", 0, 0, 0.5035], ["In", "3a", 0, 0, 0.6023], ["Se", "3a", 0, 0, 0.1973], ["Se", "3a", 0, 0, 0.2994], ["Se", "3a", 0, 0, 0.409], ["Se", "3a", 0, 0, 0.6937], ["Se", "3a", 0, 0, 0.803], ["Se", "3a", 0, 0, 0.9137]], "relaxed_in": "r²SCAN+rVV10", "starting_structure": "a calculated one from the Materials Project"}, "ground_state": {"method": "r²SCAN+rVV10", "program": "our DFT code", "energy_above_hull_meV_per_atom": 4, "magnetic_order": "none"}, "notes_on_the_results": {"notes": ["Part of Bi 6p lies far down, among the s bands, which pull its lower mark down to −11.1 eV, and can pull its centre too, which comes out at −4.06 eV, so neither is given as a value.", "Part of In 5p lies far down, among the s bands, which pull its lower mark down to −13.2 eV, and can pull its centre too, which comes out at −5.62 eV, so neither is given as a value."]}, "run_times": {"this_property": ["Our DFT code, r²SCAN+rVV10 single point with density of states (10 atoms, 7×7×7 k-mesh, 16×16×16 k-mesh for the density of states): 2.3 min on 16 vCPUs (Intel Xeon)."]}}